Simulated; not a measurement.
{"formula": "NdAgSn", "space_group": "P6_3mc", "property": "Bader charges", "method": {"name": "r²SCAN, with Bader's analysis of the density", "program": "our DFT code", "known_error": "In our tests on ten compounds of lanthanides with 4f in the core, our DFT code's charge on the lanthanide was 0.03 to 0.08 e higher than VASP's, and no other element's differed by more."}, "notes": ["A Bader charge is not an oxidation state: in a salt it's usually smaller, and in an alloy it also counts how the atoms share the space.", "Our own script averages the atoms' charges, and gives any maximum of the density on a bond between two like atoms of a non-metal or metalloid to those atoms.", "Electrons between the atoms, as in an electride, count as an atom's unless the density has a maximum there.", "The values leave out spin–orbit coupling.", "The remaining notes are on the crystal's structure and ground state.", "Nd is calculated as trivalent, with its 4f electrons held in the core, so their moment and levels are left out. Its PAW file is pslibrary's, regenerated with an added f projector that was set by agreement with VASP.", "The ground state's values with spin–orbit coupling are our DFT code's without it, plus the changes that VASP finds in r²SCAN, since our DFT code can't add it with our PAW files that hold 4f electrons in the core."], "structure": {"cell": {"a": 4.78, "c": 7.69}, "sites": [["Nd", "2a", 0, 0, 0], ["Ag", "2b", "1/3", "2/3", 0.1952], ["Sn", "2b", "1/3", "2/3", 0.7799]], "relaxed_in": "r²SCAN", "starting_structure": "a calculated one from the Materials Project"}, "values": {"mean_charges_e": {"Nd": 1.49, "Ag": -0.7, "Sn": -0.8}, "mean_basin_volumes_Å3": {"Nd": 21.6, "Ag": 24.2, "Sn": 30.3}}, "ground_state": {"method": "r²SCAN", "program": "our DFT code", "energy_above_hull_meV_per_atom": 0, "magnetic_order_without_4f_moments": "none"}, "run_times": {"this_property": ["Our DFT code, r²SCAN single point with Bader charges (6 atoms, 847 k-points): 22 s on 4 vCPUs (AMD EPYC)."]}}